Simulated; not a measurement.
{"formula": "Ba2Zn2P2O", "space_group": "C2/m", "property": "orbital make-up of the electronic states", "method": {"name": "r²SCAN, with Löwdin's projections of the states", "program": "our DFT code", "known_error": "In our tests on 61 crystals, our DFT code and VASP agreed within 0.05 eV on a centre and 1 point on a share nine times in ten, but another choice of orbitals often changes a share by 10 to 60% of itself, and typically moves a centre by 0.1 eV, or by 0.3 for an early metal's d and 0.7 for a metal's p."}, "notes": ["Our DFT code projects the states on free atoms' orbitals, made orthogonal by Löwdin's method, and our own script averages over energy, so counts and shares are approximate.", "A shell's centre is the mean energy of the middle 80% of its filled states, over all its element's atoms, and its marks are the means around their 10% and 90% points. Its count includes its share of the bonds, so a formally empty shell has one too.", "What a shell has below the lowest energy that is counted, as in the 2s bands of N, O and F, is left out, so its count can be short.", "In our tests against measurement (in arXiv:1505.05245 and arXiv:2007.11150), r²SCAN put the d states of Zn and Cd 1.6 to 3.2 eV too high.", "Energies are from the valence-band top, and states are counted down to −12 eV, or −17 for Ba 5p and Zn 3d. A shell may have gaps between its marks, so its centre is a mean and needn't be a level. Weight in a distant band can pull a mark far out, and the centre too.", "The shares of the highest filled and the lowest empty state are means over any states that are degenerate with them. Those within 0.3 eV can differ, since a flatter band nearby can outweigh that state.", "The rest of the states lies in shells that aren't named, such as most elements' outer s, or in no orbital, as between the atoms. Most metals' empty p shells aren't projected on, so their neighbours' counts and shares take in part of that weight.", "The empty d shell of Ba is projected on for the shares, and not for the counts.", "The d shell of Ba is wide enough to take in part of the neighbours' states, so its weight in the filled states can be too high.", "These states are calculated without spin–orbit coupling, which would split Ba 5p.", "The remaining notes are on the crystal's structure and ground state.", "The gap of an oxide of Zn, Cd, In or tetravalent Sn in r²SCAN is often half the real one."], "values": {"filled_shells": {"Ba 5p": {"electrons_per_atom": 5.9, "centre_eV": -13.09, "lower_mark_eV": -13.5, "upper_mark_eV": -12.3}, "Zn 3d": {"electrons_per_atom": 10.0, "centre_eV": -6.8, "lower_mark_eV": -7.1, "upper_mark_eV": -6.3}, "P 3p": {"electrons_per_atom": 4.8, "centre_eV": -1.89, "lower_mark_eV": -4.6, "upper_mark_eV": -0.5}, "O 2p": {"electrons_per_atom": 5.3, "centre_eV": -3.34, "lower_mark_eV": -5.8, "upper_mark_eV": -1.9}}, "shares_within_0.3_eV_of_the_valence_band_top_percent": {"P 3p": 79, "Ba 5d": 7, "Zn 3d": 4, "O 2p": 4, "the rest": 5}, "shares_within_0.3_eV_of_the_conduction_band_bottom_percent": {"Ba 5d": 69, "P 3p": 5, "Zn 3d": 1, "the rest": 25}, "shares_of_the_highest_filled_state_percent": {"P 3p": 78, "O 2p": 8, "Zn 3d": 4, "Ba 5d": 4, "the rest": 6}, "shares_of_the_lowest_empty_state_percent": {"Ba 5d": 70, "P 3p": 3, "Zn 3d": 1, "the rest": 26}}, "structure": {"cell": {"a": 12.029, "b": 4.027, "c": 7.359, "beta": 122.38}, "sites": [["Ba", "4i", 0.4535, 0, 0.7087], ["Zn", "4i", 0.1951, 0, 0.0826], ["P", "4i", 0.1927, 0, 0.7348], ["O", "2a", 0, 0, 0]], "relaxed_in": "r²SCAN", "starting_structure": "a calculated one from the Open Quantum Materials Database"}, "ground_state": {"method": "r²SCAN", "program": "our DFT code", "energy_above_hull_meV_per_atom": 15, "magnetic_order": "none"}, "notes_on_the_results": {"notes": ["The highest energy at which Ba 5p holds most of the states is −12.64 eV, and the next band begins 1.75 eV above that."]}, "run_times": {"this_property": ["Our DFT code, r²SCAN single point with density of states, 2 runs (7 atoms, 7×7×7 k-mesh, 16×16×16 k-mesh for the density of states): 32 to 41 s each on 16 vCPUs (AMD EPYC).", "Of these, the runs added for the analysis of the shells (methods run: r²SCAN) used 11 vCPU-minutes.", "Of these, the runs added for the analysis of the band edges (methods run: r²SCAN) used 8.5 vCPU-minutes.", "A calculation may also rest on runs that weren't added for it."]}}